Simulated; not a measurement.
{"formula": "C12H13B2N", "space_group": "P-1", "property": "refractive index and optical absorption", "method": {"name": "r²SCAN+rVV10 by independent particles, moved to HSE06's gap, without excitons, local fields, phonons or spin–orbit coupling", "program": "dft", "known_error": "In our tests on three crystals of molecules or rare-gas atoms the refractive index was 6 to 9% too high, partly because their relaxed cells are denser than the measured ones."}, "notes": ["Local fields, which are strong in a molecule or a molecular ion, would lower the index most along its bonds, and can halve the birefringence.", "The onsets rest on HSE06's gap, which is too narrow in such crystals, and leave out excitons, which lower a real edge and so take back much of that error, or reverse it. In our two tests, that gap lay 0.3 and 0.4 eV above the measured edge of absorption.", "Coordinates of k are in the reciprocal axes of the conventional cell.", "The remaining notes are on the crystal's structure and ground state.", "In a crystal of molecules, the gap in r²SCAN+rVV10 was typically 35 to 45% narrower than by G₀W₀ in our tests."], "values": {"refractive_index_at_long_wavelengths": 1.9, "electronic_permittivity": 3.61, "refractive_index_at_589_nm": 1.99, "refractive_index_at_589_nm_by_polarisation": {"along a": 1.62, "at 13° from b": 2.07, "nearly perpendicular to the ab plane": 2.24}, "birefringence_at_long_wavelengths": 0.508, "birefringence_at_589_nm": 0.627, "abbe_number": 11, "onset_of_direct_absorption_at_1_per_μm_eV": 3.46, "onset_above_band_gap_eV": 0.1, "onset_of_direct_absorption_at_10_per_μm_eV": 3.6, "direct_absorption_at_589_nm_per_μm": 0, "efficiency_of_an_ideal_solar_cell_0.5_μm_thick_by_direct_absorption_percent": 1.3}, "structure": {"cell": {"a": 6.802, "b": 8.803, "c": 9.078, "alpha": 69.05, "beta": 90.05, "gamma": 82.34}, "sites": [["C", "2i", 0.1778, 0.3779, 0.1577], ["C", "2i", 0.1912, 0.29, 0.3188], ["C", "2i", 0.1975, 0.296, 0.0502], ["C", "2i", 0.2253, 0.1187, 0.3699], ["C", "2i", 0.2304, 0.126, 0.1007], ["C", "2i", 0.2449, 0.0357, 0.2622], ["C", "2i", 0.2449, 1.0058, 0.6755], ["C", "2i", 0.2491, 0.9962, 0.5259], ["C", "2i", 0.2806, 0.8595, 0.3474], ["C", "2i", 0.2776, 0.8625, 0.8066], ["C", "2i", 0.3133, 0.7111, 0.787], ["C", "2i", 0.3141, 0.7046, 0.638], ["H", "2i", 0.0822, 0.7882, 0.1725], ["H", "2i", 0.0988, 0.6336, 0.4067], ["H", "2i", 0.1512, 0.511, 0.1146], ["H", "2i", 0.176, 0.3526, 0.4024], ["H", "2i", 0.1863, 0.3665, 0.9244], ["H", "2i", 0.217, 0.1252, 0.6862], ["H", "2i", 0.2453, 0.0651, 0.0159], ["H", "2i", 0.2764, 0.866, 0.9246], ["H", "2i", 0.3287, 0.6345, 0.2737], ["H", "2i", 0.3405, 0.5917, 0.6147], ["H", "2i", 0.3419, 0.5974, 0.8877], ["H", "2i", 0.4454, 0.3536, 0.5956], ["H", "2i", 0.4916, 0.2009, 0.8298], ["B", "2i", 0.1716, 0.7301, 0.2987], ["B", "2i", 0.4431, 0.7371, 0.2969], ["N", "2i", 0.2825, 0.845, 0.5111]], "relaxed_in": "r²SCAN+rVV10", "starting_structure": "a measured one from the Crystallography Open Database"}, "ground_state": {"method": "r²SCAN+rVV10", "program": "dft", "energy_above_hull_meV_per_atom": 246, "magnetic_order": "none"}, "notes_on_the_results": {"notes": ["Every transition is moved up by 0.61 eV, which makes the least direct gap 3.42 eV, as in HSE06. The band gap in HSE06 is 3.36 eV, and without phonons nothing is absorbed between the two.", "The transition across r²SCAN+rVV10's least direct gap, at the zone-boundary point k = (0, 0.5, 0), is forbidden or nearly so: its Kane energy 2|p|²/m is under 0.01 eV. The first transition at that point whose mean Kane energy is 1 eV or more lies 0.19 eV higher.", "Some polarisation reaches 1 per μm at 3.44 eV, and at 3.80 eV all of them do, a spread of 0.36 eV. The first polarisation lies at 41° from c and the last at 31° from b, 50° apart.", "Up to 10 eV, the mean ε₂, smoothed by 0.1 eV, has 7 peaks, of which the lowest in energy and the most prominent are 4.0 at 3.8 eV, 5.7 at 4.3 eV, 3.7 at 4.9 eV and 3.8 at 5.4 eV.", "The remaining notes are on the crystal's structure and ground state.", "Its volume ends 6% smaller than in the measured structure from which it began. The calculation leaves out thermal and zero-point expansion."]}, "run_times": {"this_property": ["HSE06 single point with band energies (56 atoms, 24 k-points, bands at 4 k-points): 23 s on 32 vCPUs (Intel Xeon).", "r²SCAN+rVV10 single point with independent-particle optics (56 atoms, 36 k-points, 200 bands, k·p interpolation between the k-points): 29 s on 16 vCPUs (AMD EPYC).", "r²SCAN+rVV10 single point with independent-particle optics (56 atoms, 36 k-points, 1 k-point for the optics, 77 empty bands): 23 s on 16 vCPUs (AMD EPYC).", "Together these used 26 vCPU-minutes."]}}